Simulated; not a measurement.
{"material": "amorphous Hf₀.₆Ge₀.₄O₂ on 4H-SiC", "family": "amorphous insulators on GaN and silicon carbide", "design": {"channel": "4H-SiC", "host": "Hf", "guest": "Ge", "share": 0.4, "nitrogen": 0}, "what": "one periodic stack of amorphous Hf₀.₆Ge₀.₄O₂ and 4H-SiC(0001), with two interfaces", "formula": "Hf20C120Ge13H24O78Si120", "method": "Quenched from the melt with the learned potential PET-MAD, and partly relaxed in r²SCAN with the channel's inner planes held. The barriers use this stack's line-up, HSE06 edges for the channel, and dielectric-dependent PBE0 edges for the vibrating glass. The channel is two mirrored halves, whose backs are capped with hydrogen and face each other across a gap.", "check_against_measurements": {"summary": "Barriers for holes were compared with 18 photoemission values from three groups, mostly of simple oxides on GaN. A change of insulator within one group's values was 0.63 eV off, against 1.03 eV for predicting no change, but among the metal oxides alone it was hardly better than predicting no change. Barriers for electrons failed the same check (1.6 eV off, no better than no change), and oxynitrides, the interface's own dipole and the other properties are unchecked.", "properties": {"barrier for holes": {"bar": "missed, with an error in a change of 0.63 eV, where 0.5 was allowed and predicting no change gives 1.03", "least_change_taken_as_resolved": "0.65 eV"}}, "failed": {"barrier for electrons": "an error in a change of 1.63 eV, against a bar of 0.50 and 1.60 for predicting no change"}}, "known_limit": "Against 12 measured cases on GaN and SiC, ten of this method's conduction edges were within about 0.8 eV, as often high as low. MgO's was about 3 eV too low, and that of an oxide of Al and Ti 1.5 eV too high. So a change in the barrier for electrons between insulators was no better than predicting none.", "caveats": ["By our own rule, a cell is partly crystallised if its cations' strongest Bragg peak is over half a perfect crystal's. Glassy ones have 0.15 to 0.4 of it, and some lie between.", "The hybrid's gaps of these glasses can miss those of real films by about 2 eV either way. Silica's is 9.9 eV against a measured 8.9 (Afanas'ev and Stesmans, 2000), and MgO's barriers on GaN are 2.3 eV for holes and 0.1 for electrons, against a measured 1.2 and 2.8 (Supardan and colleagues, 2019)."], "against_photoemission": "This very pair wasn't compared. In the check's HfO₂ on 4H-SiC, the insulator's conduction edge over the channel's valence edge is 0.23 eV above one group's measured value, and the barrier for holes is 0.57 eV above one group's measured value. This design may miss by another amount.", "quench_ps": 13.8, "partly_crystallised": false, "strongest_bragg_peak_of_the_cations": 0.406, "barriers_ev": {"electrons": 0.56, "holes": 2.546}, "r2scan_gap_at_one_k_point_ev": 2.287, "largest_force_left_ev_angstrom": 0.084, "structure_from_learned_potential": {"lattice_angstrom": [[9.228, 5.328, 0.0], [-9.228, 5.328, 0.0], [0.0, 0.0, 45.932]], "sites_fractional": [["Si", 0.9992, 0.503, 0.5968], ["Si", 0.1673, 0.8358, 0.5954], ["Si", 0.0003, 0.0056, 0.5959], ["Si", 0.1659, 0.3342, 0.596], ["Si", 0.3306, 0.6668, 0.5951], ["Si", 0.333, 0.1718, 0.5964], ["Si", 0.499, 0.501, 0.597], ["Si", 0.6594, 0.8346, 0.5974], ["Si", 0.4996, 0.0001, 0.5963], ["Si", 0.6611, 0.3334, 0.5975], ["Si", 0.8402, 0.679, 0.6001], ["Si", 0.8302, 0.1689, 0.5969], ["C", 0.1655, 0.6677, 0.5818], ["C", 0.3344, 0.0051, 0.5833], ["C", 0.1668, 0.1694, 0.5823], ["C", 0.3328, 0.501, 0.5827], ["C", 0.4962, 0.8334, 0.5819], ["C", 0.4987, 0.3359, 0.5827], ["C", 0.6681, 0.6698, 0.5851], ["C", 0.83, 0.0011, 0.5837], ["C", 0.6653, 0.1694, 0.583], ["C", 0.8306, 0.5042, 0.5853], ["C", 0.0007, 0.8384, 0.5829], ["C", 0.9986, 0.3346, 0.5834], ["Si", 0.1665, 0.6667, 0.5415], ["Si", 0.3337, 0.0011, 0.542], ["Si", 0.1668, 0.1669, 0.5415], ["Si", 0.3333, 0.5001, 0.5417], ["Si", 0.4994, 0.8333, 0.5415], ["Si", 0.4999, 0.3337, 0.5418], ["Si", 0.6675, 0.6672, 0.5429], ["Si", 0.8324, 1.0, 0.5422], ["Si", 0.6665, 0.1673, 0.542], ["Si", 0.8325, 0.5012, 0.5429], ["Si", 0.9994, 0.8336, 0.542], ["Si", 0.9996, 0.3335, 0.5421], ["C", 0.1667, 0.5, 0.5282], ["C", 0.3333, 0.8333, 0.5282], ["C", 0.1667, 1.0, 0.5282], ["C", 0.3333, 0.3333, 0.5282], ["C", 0.5, 0.6667, 0.5282], ["C", 0.5, 0.1667, 0.5282], ["C", 0.6667, 0.5, 0.5282], ["C", 0.8333, 0.8333, 0.5282], ["C", 0.6667, 1.0, 0.5282], ["C", 0.8333, 0.3333, 0.5282], ["C", 0.0, 0.6667, 0.5282], ["C", 0.0, 0.1667, 0.5282], ["Si", 0.1667, 0.5, 0.487], ["Si", 0.3333, 0.8333, 0.487], ["Si", 0.1667, 1.0, 0.487], ["Si", 0.3333, 0.3333, 0.487], ["Si", 0.5, 0.6667, 0.487], ["Si", 0.5, 0.1667, 0.487], ["Si", 0.6667, 0.5, 0.487], ["Si", 0.8333, 0.8333, 0.487], ["Si", 0.6667, 1.0, 0.487], ["Si", 0.8333, 0.3333, 0.487], ["Si", 0.0, 0.6667, 0.487], ["Si", 0.0, 0.1667, 0.487], ["C", 0.1667, 0.6667, 0.4733], ["C", 0.3333, 0.0, 0.4733], ["C", 0.1667, 0.1667, 0.4733], ["C", 0.3333, 0.5, 0.4733], ["C", 0.5, 0.8333, 0.4733], ["C", 0.5, 0.3333, 0.4733], ["C", 0.6667, 0.6667, 0.4733], ["C", 0.8333, 0.0, 0.4733], ["C", 0.6667, 0.1667, 0.4733], ["C", 0.8333, 0.5, 0.4733], ["C", 0.0, 0.8333, 0.4733], ["C", 0.0, 0.3333, 0.4733], ["Si", 0.1667, 0.6667, 0.4322], ["Si", 0.3333, 0.0, 0.4322], ["Si", 0.1667, 0.1667, 0.4322], ["Si", 0.3333, 0.5, 0.4322], ["Si", 0.5, 0.8333, 0.4322], ["Si", 0.5, 0.3333, 0.4322], ["Si", 0.6667, 0.6667, 0.4322], ["Si", 0.8333, 0.0, 0.4322], ["Si", 0.6667, 0.1667, 0.4322], ["Si", 0.8333, 0.5, 0.4322], ["Si", 0.0, 0.8333, 0.4322], ["Si", 0.0, 0.3333, 0.4322], ["C", 1.0, 0.5, 0.4186], ["C", 0.1667, 0.8333, 0.4186], ["C", 0.0, 0.0, 0.4186], ["C", 0.1667, 0.3333, 0.4186], ["C", 0.3333, 0.6667, 0.4186], ["C", 0.3333, 0.1667, 0.4186], ["C", 0.5, 0.5, 0.4186], ["C", 0.6667, 0.8333, 0.4186], ["C", 0.5, 1.0, 0.4186], ["C", 0.6667, 0.3333, 0.4186], ["C", 0.8333, 0.6667, 0.4186], ["C", 0.8333, 0.1667, 0.4186], ["Si", 1.0, 0.5, 0.3774], ["Si", 0.1667, 0.8333, 0.3774], ["Si", 0.0, 0.0, 0.3774], ["Si", 0.1667, 0.3333, 0.3774], ["Si", 0.3333, 0.6667, 0.3774], ["Si", 0.3333, 0.1667, 0.3774], ["Si", 0.5, 0.5, 0.3774], ["Si", 0.6667, 0.8333, 0.3774], ["Si", 0.5, 1.0, 0.3774], ["Si", 0.6667, 0.3333, 0.3774], ["Si", 0.8333, 0.6667, 0.3774], ["Si", 0.8333, 0.1667, 0.3774], ["C", 0.1667, 0.6667, 0.3636], ["C", 0.3333, 0.0, 0.3636], ["C", 0.1667, 0.1667, 0.3636], ["C", 0.3333, 0.5, 0.3636], ["C", 0.5, 0.8333, 0.3636], ["C", 0.5, 0.3333, 0.3636], ["C", 0.6667, 0.6667, 0.3636], ["C", 0.8333, 0.0, 0.3636], ["C", 0.6667, 0.1667, 0.3636], ["C", 0.8333, 0.5, 0.3636], ["C", 0.0, 0.8333, 0.3636], ["C", 0.0, 0.3333, 0.3636], ["H", 0.1667, 0.6667, 0.3403], ["H", 0.3333, 0.0, 0.3403], ["H", 0.1667, 0.1667, 0.3403], ["H", 0.3333, 0.5, 0.3403], ["H", 0.5, 0.8333, 0.3403], ["H", 0.5, 0.3333, 0.3403], ["H", 0.6667, 0.6667, 0.3403], ["H", 0.8333, 0.0, 0.3403], ["H", 0.6667, 0.1667, 0.3403], ["H", 0.8333, 0.5, 0.3403], ["H", 0.0, 0.8333, 0.3403], ["H", 0.0, 0.3333, 0.3403], ["Si", 0.9994, 0.4971, 0.0005], ["Si", 0.1659, 0.8314, 0.0005], ["Si", 0.9983, 0.9982, 0.9998], ["Si", 0.1643, 0.3283, 0.9987], ["Si", 0.3325, 0.6649, 0.9994], ["Si", 0.3286, 0.1662, 0.9994], ["Si", 0.499, 0.4988, 0.9994], ["Si", 0.6649, 0.8328, 0.9987], ["Si", 0.4988, 0.9959, 0.0005], ["Si", 0.6623, 0.3309, 0.9999], ["Si", 0.8339, 0.6654, 0.9988], ["Si", 0.8332, 0.1672, 0.9999], ["C", 0.1662, 0.6648, 0.0138], ["C", 0.3328, 0.9995, 0.0125], ["C", 0.1645, 0.1641, 0.0142], ["C", 0.3316, 0.4979, 0.0127], ["C", 0.4988, 0.8313, 0.0138], ["C", 0.4975, 0.3315, 0.0136], ["C", 0.6675, 0.6667, 0.0122], ["C", 0.831, 0.9989, 0.013], ["C", 0.6643, 0.1651, 0.0135], ["C", 0.8307, 0.4974, 0.0131], ["C", 0.9985, 0.8309, 0.0136], ["C", 0.9996, 0.332, 0.0134], ["Si", 0.1667, 0.6662, 0.0548], ["Si", 0.3332, 0.0001, 0.0545], ["Si", 0.1664, 0.1664, 0.0547], ["Si", 0.3328, 0.4994, 0.0542], ["Si", 0.4999, 0.833, 0.0548], ["Si", 0.4994, 0.3331, 0.0546], ["Si", 0.6671, 0.6669, 0.0541], ["Si", 0.8328, 0.9998, 0.0544], ["Si", 0.6662, 0.1664, 0.0548], ["Si", 0.8326, 0.4996, 0.0545], ["Si", 0.9995, 0.8328, 0.0546], ["Si", 0.0002, 0.3331, 0.0546], ["C", 0.1667, 0.5, 0.0684], ["C", 0.3333, 0.8333, 0.0684], ["C", 0.1667, 1.0, 0.0684], ["C", 0.3333, 0.3333, 0.0684], ["C", 0.5, 0.6667, 0.0684], ["C", 0.5, 0.1667, 0.0684], ["C", 0.6667, 0.5, 0.0684], ["C", 0.8333, 0.8333, 0.0684], ["C", 0.6667, 1.0, 0.0684], ["C", 0.8333, 0.3333, 0.0684], ["C", 0.0, 0.6667, 0.0684], ["C", 0.0, 0.1667, 0.0684], ["Si", 0.1667, 0.5, 0.1096], ["Si", 0.3333, 0.8333, 0.1096], ["Si", 0.1667, 1.0, 0.1096], ["Si", 0.3333, 0.3333, 0.1096], ["Si", 0.5, 0.6667, 0.1096], ["Si", 0.5, 0.1667, 0.1096], ["Si", 0.6667, 0.5, 0.1096], ["Si", 0.8333, 0.8333, 0.1096], ["Si", 0.6667, 1.0, 0.1096], ["Si", 0.8333, 0.3333, 0.1096], ["Si", 0.0, 0.6667, 0.1096], ["Si", 0.0, 0.1667, 0.1096], ["C", 0.1667, 0.6667, 0.1234], ["C", 0.3333, 0.0, 0.1234], ["C", 0.1667, 0.1667, 0.1234], ["C", 0.3333, 0.5, 0.1234], ["C", 0.5, 0.8333, 0.1234], ["C", 0.5, 0.3333, 0.1234], ["C", 0.6667, 0.6667, 0.1234], ["C", 0.8333, 0.0, 0.1234], ["C", 0.6667, 0.1667, 0.1234], ["C", 0.8333, 0.5, 0.1234], ["C", 0.0, 0.8333, 0.1234], ["C", 0.0, 0.3333, 0.1234], ["Si", 0.1667, 0.6667, 0.1645], ["Si", 0.3333, 0.0, 0.1645], ["Si", 0.1667, 0.1667, 0.1645], ["Si", 0.3333, 0.5, 0.1645], ["Si", 0.5, 0.8333, 0.1645], ["Si", 0.5, 0.3333, 0.1645], ["Si", 0.6667, 0.6667, 0.1645], ["Si", 0.8333, 0.0, 0.1645], ["Si", 0.6667, 0.1667, 0.1645], ["Si", 0.8333, 0.5, 0.1645], ["Si", 0.0, 0.8333, 0.1645], ["Si", 0.0, 0.3333, 0.1645], ["C", 1.0, 0.5, 0.178], ["C", 0.1667, 0.8333, 0.178], ["C", 0.0, 0.0, 0.178], ["C", 0.1667, 0.3333, 0.178], ["C", 0.3333, 0.6667, 0.178], ["C", 0.3333, 0.1667, 0.178], ["C", 0.5, 0.5, 0.178], ["C", 0.6667, 0.8333, 0.178], ["C", 0.5, 1.0, 0.178], ["C", 0.6667, 0.3333, 0.178], ["C", 0.8333, 0.6667, 0.178], ["C", 0.8333, 0.1667, 0.178], ["Si", 1.0, 0.5, 0.2193], ["Si", 0.1667, 0.8333, 0.2193], ["Si", 0.0, 0.0, 0.2193], ["Si", 0.1667, 0.3333, 0.2193], ["Si", 0.3333, 0.6667, 0.2193], ["Si", 0.3333, 0.1667, 0.2193], ["Si", 0.5, 0.5, 0.2193], ["Si", 0.6667, 0.8333, 0.2193], ["Si", 0.5, 1.0, 0.2193], ["Si", 0.6667, 0.3333, 0.2193], ["Si", 0.8333, 0.6667, 0.2193], ["Si", 0.8333, 0.1667, 0.2193], ["C", 0.1667, 0.6667, 0.233], ["C", 0.3333, 0.0, 0.233], ["C", 0.1667, 0.1667, 0.233], ["C", 0.3333, 0.5, 0.233], ["C", 0.5, 0.8333, 0.233], ["C", 0.5, 0.3333, 0.233], ["C", 0.6667, 0.6667, 0.233], ["C", 0.8333, 0.0, 0.233], ["C", 0.6667, 0.1667, 0.233], ["C", 0.8333, 0.5, 0.233], ["C", 0.0, 0.8333, 0.233], ["C", 0.0, 0.3333, 0.233], ["H", 0.1667, 0.6667, 0.2563], ["H", 0.3333, 0.0, 0.2563], ["H", 0.1667, 0.1667, 0.2563], ["H", 0.3333, 0.5, 0.2563], ["H", 0.5, 0.8333, 0.2563], ["H", 0.5, 0.3333, 0.2563], ["H", 0.6667, 0.6667, 0.2563], ["H", 0.8333, 0.0, 0.2563], ["H", 0.6667, 0.1667, 0.2563], ["H", 0.8333, 0.5, 0.2563], ["H", 0.0, 0.8333, 0.2563], ["H", 0.0, 0.3333, 0.2563], ["O", 0.8504, 0.2848, 0.6935], ["O", 0.2619, 0.7909, 0.7308], ["Ge", 0.1406, 0.1637, 0.6569], ["Hf", 0.6538, 0.7866, 0.7091], ["O", 0.8005, 0.3525, 0.8225], ["Ge", 0.8162, 0.0228, 0.8913], ["O", 0.1532, 0.3091, 0.9639], ["O", 0.5171, 0.6814, 0.9048], ["O", 0.9756, 0.7757, 0.8285], ["O", 0.3235, 0.6974, 0.7759], ["O", 0.2837, 0.9572, 0.7888], ["Hf", 0.2705, 0.9548, 0.7014], ["O", 0.5752, 0.4115, 0.6864], ["O", 0.0106, 0.5162, 0.6317], ["O", 0.6655, 0.9812, 0.6801], ["O", 0.8224, 0.1764, 0.9645], ["O", 0.0096, 0.023, 0.6316], ["O", 0.5839, 0.6216, 0.7357], ["O", 0.5085, 0.1737, 0.9145], ["Hf", 0.5451, 0.282, 0.7227], ["O", 0.7123, 0.3384, 0.749], ["O", 0.2676, 0.9505, 0.8569], ["O", 0.561, 0.4679, 0.903], ["O", 0.0199, 0.485, 0.7425], ["O", 0.8928, 0.2231, 0.7887], ["Ge", 0.9636, 0.8292, 0.6661], ["O", 0.1653, 0.013, 0.9131], ["Ge", 0.5134, 0.8641, 0.6559], ["Hf", 0.3644, 0.4832, 0.8883], ["Hf", 0.4608, 0.9206, 0.7573], ["O", 0.8346, 0.8272, 0.6892], ["O", 0.8177, 0.5641, 0.8706], ["O", 0.8637, 0.7126, 0.6357], ["Ge", 0.2037, 0.6206, 0.746], ["O", 0.9997, 0.5071, 0.9646], ["O", 0.604, 0.8922, 0.7381], ["O", 0.821, 0.8634, 0.8914], ["Hf", 0.1534, 0.6716, 0.6577], ["Hf", 0.4088, 0.4899, 0.7573], ["O", 0.3243, 0.1741, 0.9636], ["O", 0.0338, 0.2084, 0.7387], ["O", 0.998, 0.998, 0.9648], ["Hf", 0.7278, 0.1415, 0.8247], ["O", 0.454, 0.5633, 0.7992], ["Ge", 0.4957, 0.2886, 0.6575], ["Ge", 0.174, 0.65, 0.8952], ["O", 0.8114, 0.5624, 0.7946], ["O", 0.3294, 0.8197, 0.9068], ["Hf", 0.4944, 0.7948, 0.9353], ["O", 0.3508, 0.8384, 0.675], ["Ge", 0.0506, 0.2214, 0.7761], ["Hf", 0.1109, 0.1477, 0.9349], ["O", 0.4946, 0.6988, 0.6791], ["O", 0.3281, 0.6595, 0.6317], ["Hf", 0.3226, 0.0044, 0.8973], ["Hf", 0.3461, 0.5027, 0.6614], ["Ge", 0.149, 0.9833, 0.7703], ["O", 0.2701, 0.3085, 0.6804], ["Hf", 0.2453, 0.5499, 0.8163], ["O", 0.8042, 0.0701, 0.8551], ["Ge", 0.8179, 0.1453, 0.6692], ["O", 0.2185, 0.5236, 0.9061], ["O", 0.5037, 0.9921, 0.6315], ["O", 0.5477, 0.0898, 0.8464], ["O", 0.6499, 0.8291, 0.9633], ["O", 0.1339, 0.6293, 0.8574], ["O", 0.8518, 0.6628, 0.9623], ["O", 0.5671, 0.0108, 0.7948], ["O", 0.2689, 0.4507, 0.8498], ["O", 0.3314, 0.1885, 0.6331], ["O", 0.9935, 0.1684, 0.6778], ["Ge", 0.5677, 0.7049, 0.8221], ["O", 0.6466, 0.3172, 0.963], ["O", 0.6358, 0.3182, 0.633], ["O", 0.5791, 0.6201, 0.8532], ["O", 0.1685, 0.5081, 0.6785], ["O", 0.825, 0.1772, 0.6322], ["O", 0.107, 0.103, 0.7895], ["O", 0.1603, 0.8209, 0.9645], ["O", 0.176, 0.3291, 0.6319], ["O", 0.1996, 0.3945, 0.7845], ["O", 0.4339, 0.1436, 0.6832], ["O", 0.3, 0.3055, 0.913], ["O", 0.1876, 0.0137, 0.7337], ["O", 0.6592, 0.0024, 0.9117], ["Hf", 0.4786, 0.3349, 0.9371], ["Hf", 0.9369, 0.576, 0.8377], ["O", 0.6363, 0.8338, 0.6323], ["O", 0.1314, 0.0033, 0.6743], ["O", 0.1667, 0.8264, 0.6302], ["O", 0.4831, 0.4862, 0.6327], ["O", 0.0591, 0.7501, 0.6846], ["Hf", 0.8665, 0.4146, 0.778], ["Ge", 0.011, 0.665, 0.95], ["Ge", 0.8682, 0.7497, 0.7983], ["O", 0.5048, 0.4909, 0.9641], ["O", 0.9717, 0.8297, 0.7675], ["O", 0.3426, 0.6767, 0.9639], ["O", 0.7356, 0.8048, 0.8044], ["O", 0.029, 0.6564, 0.9125], ["Hf", 0.7114, 0.6529, 0.8862], ["O", 0.5067, 0.9921, 0.9632], ["O", 0.4176, 0.3194, 0.7472], ["O", 0.0603, 0.5441, 0.8034], ["Hf", 0.6597, 0.1503, 0.9403], ["Hf", 0.3845, 0.9357, 0.8261], ["Hf", 0.0516, 0.344, 0.708], ["O", 0.4597, 0.0654, 0.7311], ["O", 0.9668, 0.1562, 0.9087], ["O", 0.2687, 0.511, 0.7296], ["O", 0.4329, 0.7604, 0.8298]]}, "structure_after_r2scan": {"lattice_angstrom": [[9.228, 5.328, 0.0], [-9.228, 5.328, 0.0], [0.0, 0.0, 45.932]], "sites_fractional": [["Si", 0.0003, 0.5016, 0.5968], ["Si", 0.1683, 0.835, 0.5955], ["Si", 0.0012, 0.0015, 0.5958], ["Si", 0.1666, 0.3326, 0.5961], ["Si", 0.332, 0.6653, 0.595], ["Si", 0.3344, 0.1707, 0.5964], ["Si", 0.5003, 0.5001, 0.597], ["Si", 0.661, 0.8333, 0.5972], ["Si", 0.5016, 0.9997, 0.5962], ["Si", 0.6637, 0.3323, 0.5971], ["Si", 0.8413, 0.6767, 0.5996], ["Si", 0.8321, 0.1682, 0.5968], ["C", 0.1668, 0.6671, 0.5821], ["C", 0.3357, 0.0042, 0.5836], ["C", 0.1672, 0.1674, 0.5827], ["C", 0.3335, 0.4994, 0.5828], ["C", 0.4974, 0.8324, 0.582], ["C", 0.5, 0.3348, 0.5829], ["C", 0.669, 0.6686, 0.585], ["C", 0.832, 0.0, 0.5839], ["C", 0.667, 0.1683, 0.5829], ["C", 0.8321, 0.5027, 0.5851], ["C", 0.0019, 0.8365, 0.5826], ["C", 0.0001, 0.3339, 0.5834], ["Si", 0.1667, 0.6666, 0.5415], ["Si", 0.3339, 0.0011, 0.542], ["Si", 0.1669, 0.1666, 0.5416], ["Si", 0.3333, 0.4998, 0.5417], ["Si", 0.4994, 0.833, 0.5415], ["Si", 0.5, 0.3335, 0.5418], ["Si", 0.6675, 0.6669, 0.5428], ["Si", 0.8327, 0.9997, 0.5422], ["Si", 0.6668, 0.1671, 0.5419], ["Si", 0.8328, 0.5008, 0.5428], ["Si", 0.9997, 0.8333, 0.5418], ["Si", 1.0, 0.3334, 0.542], ["C", 0.1667, 0.5, 0.5282], ["C", 0.3333, 0.8333, 0.5282], ["C", 0.1667, 1.0, 0.5282], ["C", 0.3333, 0.3333, 0.5282], ["C", 0.5, 0.6667, 0.5282], ["C", 0.5, 0.1667, 0.5282], ["C", 0.6667, 0.5, 0.5282], ["C", 0.8333, 0.8333, 0.5282], ["C", 0.6667, 1.0, 0.5282], ["C", 0.8333, 0.3333, 0.5282], ["C", 0.0, 0.6667, 0.5282], ["C", 0.0, 0.1667, 0.5282], ["Si", 0.1667, 0.5, 0.487], ["Si", 0.3333, 0.8333, 0.487], ["Si", 0.1667, 1.0, 0.487], ["Si", 0.3333, 0.3333, 0.487], ["Si", 0.5, 0.6667, 0.487], ["Si", 0.5, 0.1667, 0.487], ["Si", 0.6667, 0.5, 0.487], ["Si", 0.8333, 0.8333, 0.487], ["Si", 0.6667, 1.0, 0.487], ["Si", 0.8333, 0.3333, 0.487], ["Si", 0.0, 0.6667, 0.487], ["Si", 0.0, 0.1667, 0.487], ["C", 0.1667, 0.6667, 0.4733], ["C", 0.3333, 0.0, 0.4733], ["C", 0.1667, 0.1667, 0.4733], ["C", 0.3333, 0.5, 0.4733], ["C", 0.5, 0.8333, 0.4733], ["C", 0.5, 0.3333, 0.4733], ["C", 0.6667, 0.6667, 0.4733], ["C", 0.8333, 0.0, 0.4733], ["C", 0.6667, 0.1667, 0.4733], ["C", 0.8333, 0.5, 0.4733], ["C", 0.0, 0.8333, 0.4733], ["C", 0.0, 0.3333, 0.4733], ["Si", 0.1667, 0.6667, 0.4322], ["Si", 0.3333, 0.0, 0.4322], ["Si", 0.1667, 0.1667, 0.4322], ["Si", 0.3333, 0.5, 0.4322], ["Si", 0.5, 0.8333, 0.4322], ["Si", 0.5, 0.3333, 0.4322], ["Si", 0.6667, 0.6667, 0.4322], ["Si", 0.8333, 0.0, 0.4322], ["Si", 0.6667, 0.1667, 0.4322], ["Si", 0.8333, 0.5, 0.4322], ["Si", 0.0, 0.8333, 0.4322], ["Si", 0.0, 0.3333, 0.4322], ["C", 1.0, 0.5, 0.4186], ["C", 0.1667, 0.8333, 0.4186], ["C", 0.0, 0.0, 0.4186], ["C", 0.1667, 0.3333, 0.4186], ["C", 0.3333, 0.6667, 0.4186], ["C", 0.3333, 0.1667, 0.4186], ["C", 0.5, 0.5, 0.4186], ["C", 0.6667, 0.8333, 0.4186], ["C", 0.5, 1.0, 0.4186], ["C", 0.6667, 0.3333, 0.4186], ["C", 0.8333, 0.6667, 0.4186], ["C", 0.8333, 0.1667, 0.4186], ["Si", 1.0, 0.5, 0.3774], ["Si", 0.1667, 0.8333, 0.3774], ["Si", 0.0, 0.0, 0.3774], ["Si", 0.1667, 0.3333, 0.3774], ["Si", 0.3333, 0.6667, 0.3774], ["Si", 0.3333, 0.1667, 0.3774], ["Si", 0.5, 0.5, 0.3774], ["Si", 0.6667, 0.8333, 0.3774], ["Si", 0.5, 1.0, 0.3774], ["Si", 0.6667, 0.3333, 0.3774], ["Si", 0.8333, 0.6667, 0.3774], ["Si", 0.8333, 0.1667, 0.3774], ["C", 0.1667, 0.6667, 0.3636], ["C", 0.3333, 0.0, 0.3636], ["C", 0.1667, 0.1667, 0.3636], ["C", 0.3333, 0.5, 0.3636], ["C", 0.5, 0.8333, 0.3636], ["C", 0.5, 0.3333, 0.3636], ["C", 0.6667, 0.6667, 0.3636], ["C", 0.8333, 0.0, 0.3636], ["C", 0.6667, 0.1667, 0.3636], ["C", 0.8333, 0.5, 0.3636], ["C", 0.0, 0.8333, 0.3636], ["C", 0.0, 0.3333, 0.3636], ["H", 0.1667, 0.6667, 0.3403], ["H", 0.3333, 0.0, 0.3403], ["H", 0.1667, 0.1667, 0.3403], ["H", 0.3333, 0.5, 0.3403], ["H", 0.5, 0.8333, 0.3403], ["H", 0.5, 0.3333, 0.3403], ["H", 0.6667, 0.6667, 0.3403], ["H", 0.8333, 0.0, 0.3403], ["H", 0.6667, 0.1667, 0.3403], ["H", 0.8333, 0.5, 0.3403], ["H", 0.0, 0.8333, 0.3403], ["H", 0.0, 0.3333, 0.3403], ["Si", 0.0002, 0.4973, 0.0009], ["Si", 0.1666, 0.8317, 0.0008], ["Si", 0.9992, 0.998, 0.0], ["Si", 0.1648, 0.3283, 0.9989], ["Si", 0.3333, 0.665, 0.9996], ["Si", 0.3296, 0.1664, 0.9996], ["Si", 0.5, 0.4987, 0.9997], ["Si", 0.6661, 0.8323, 0.9992], ["Si", 0.5002, 0.996, 0.0004], ["Si", 0.6636, 0.3307, 0.0002], ["Si", 0.8345, 0.6654, 0.9994], ["Si", 0.8341, 0.1671, 0.0003], ["C", 0.1671, 0.6651, 0.014], ["C", 0.3341, 0.9998, 0.0124], ["C", 0.1652, 0.164, 0.0143], ["C", 0.3324, 0.4978, 0.0127], ["C", 0.4997, 0.8314, 0.0139], ["C", 0.4986, 0.3314, 0.0136], ["C", 0.6681, 0.6663, 0.0126], ["C", 0.8322, 0.999, 0.0131], ["C", 0.6651, 0.1649, 0.0136], ["C", 0.8313, 0.4971, 0.0133], ["C", 0.9994, 0.8313, 0.0138], ["C", 0.0005, 0.3322, 0.0136], ["Si", 0.1669, 0.6662, 0.0549], ["Si", 0.3334, 0.0, 0.0545], ["Si", 0.1665, 0.1664, 0.0548], ["Si", 0.3329, 0.4993, 0.0542], ["Si", 0.5, 0.833, 0.0548], ["Si", 0.4995, 0.3329, 0.0547], ["Si", 0.6673, 0.6668, 0.0543], ["Si", 0.833, 0.9998, 0.0544], ["Si", 0.6662, 0.1662, 0.0548], ["Si", 0.8325, 0.4994, 0.0547], ["Si", 0.9996, 0.8328, 0.0547], ["Si", 0.0004, 0.3331, 0.0547], ["C", 0.1667, 0.5, 0.0684], ["C", 0.3333, 0.8333, 0.0684], ["C", 0.1667, 1.0, 0.0684], ["C", 0.3333, 0.3333, 0.0684], ["C", 0.5, 0.6667, 0.0684], ["C", 0.5, 0.1667, 0.0684], ["C", 0.6667, 0.5, 0.0684], ["C", 0.8333, 0.8333, 0.0684], ["C", 0.6667, 1.0, 0.0684], ["C", 0.8333, 0.3333, 0.0684], ["C", 0.0, 0.6667, 0.0684], ["C", 0.0, 0.1667, 0.0684], ["Si", 0.1667, 0.5, 0.1096], ["Si", 0.3333, 0.8333, 0.1096], ["Si", 0.1667, 1.0, 0.1096], ["Si", 0.3333, 0.3333, 0.1096], ["Si", 0.5, 0.6667, 0.1096], ["Si", 0.5, 0.1667, 0.1096], ["Si", 0.6667, 0.5, 0.1096], ["Si", 0.8333, 0.8333, 0.1096], ["Si", 0.6667, 1.0, 0.1096], ["Si", 0.8333, 0.3333, 0.1096], ["Si", 0.0, 0.6667, 0.1096], ["Si", 0.0, 0.1667, 0.1096], ["C", 0.1667, 0.6667, 0.1234], ["C", 0.3333, 0.0, 0.1234], ["C", 0.1667, 0.1667, 0.1234], ["C", 0.3333, 0.5, 0.1234], ["C", 0.5, 0.8333, 0.1234], ["C", 0.5, 0.3333, 0.1234], ["C", 0.6667, 0.6667, 0.1234], ["C", 0.8333, 0.0, 0.1234], ["C", 0.6667, 0.1667, 0.1234], ["C", 0.8333, 0.5, 0.1234], ["C", 0.0, 0.8333, 0.1234], ["C", 0.0, 0.3333, 0.1234], ["Si", 0.1667, 0.6667, 0.1645], ["Si", 0.3333, 0.0, 0.1645], ["Si", 0.1667, 0.1667, 0.1645], ["Si", 0.3333, 0.5, 0.1645], ["Si", 0.5, 0.8333, 0.1645], ["Si", 0.5, 0.3333, 0.1645], ["Si", 0.6667, 0.6667, 0.1645], ["Si", 0.8333, 0.0, 0.1645], ["Si", 0.6667, 0.1667, 0.1645], ["Si", 0.8333, 0.5, 0.1645], ["Si", 0.0, 0.8333, 0.1645], ["Si", 0.0, 0.3333, 0.1645], ["C", 1.0, 0.5, 0.178], ["C", 0.1667, 0.8333, 0.178], ["C", 0.0, 0.0, 0.178], ["C", 0.1667, 0.3333, 0.178], ["C", 0.3333, 0.6667, 0.178], ["C", 0.3333, 0.1667, 0.178], ["C", 0.5, 0.5, 0.178], ["C", 0.6667, 0.8333, 0.178], ["C", 0.5, 1.0, 0.178], ["C", 0.6667, 0.3333, 0.178], ["C", 0.8333, 0.6667, 0.178], ["C", 0.8333, 0.1667, 0.178], ["Si", 1.0, 0.5, 0.2193], ["Si", 0.1667, 0.8333, 0.2193], ["Si", 0.0, 0.0, 0.2193], ["Si", 0.1667, 0.3333, 0.2193], ["Si", 0.3333, 0.6667, 0.2193], ["Si", 0.3333, 0.1667, 0.2193], ["Si", 0.5, 0.5, 0.2193], ["Si", 0.6667, 0.8333, 0.2193], ["Si", 0.5, 1.0, 0.2193], ["Si", 0.6667, 0.3333, 0.2193], ["Si", 0.8333, 0.6667, 0.2193], ["Si", 0.8333, 0.1667, 0.2193], ["C", 0.1667, 0.6667, 0.233], ["C", 0.3333, 0.0, 0.233], ["C", 0.1667, 0.1667, 0.233], ["C", 0.3333, 0.5, 0.233], ["C", 0.5, 0.8333, 0.233], ["C", 0.5, 0.3333, 0.233], ["C", 0.6667, 0.6667, 0.233], ["C", 0.8333, 0.0, 0.233], ["C", 0.6667, 0.1667, 0.233], ["C", 0.8333, 0.5, 0.233], ["C", 0.0, 0.8333, 0.233], ["C", 0.0, 0.3333, 0.233], ["H", 0.1667, 0.6667, 0.2563], ["H", 0.3333, 0.0, 0.2563], ["H", 0.1667, 0.1667, 0.2563], ["H", 0.3333, 0.5, 0.2563], ["H", 0.5, 0.8333, 0.2563], ["H", 0.5, 0.3333, 0.2563], ["H", 0.6667, 0.6667, 0.2563], ["H", 0.8333, 0.0, 0.2563], ["H", 0.6667, 0.1667, 0.2563], ["H", 0.8333, 0.5, 0.2563], ["H", 0.0, 0.8333, 0.2563], ["H", 0.0, 0.3333, 0.2563], ["O", 0.8703, 0.285, 0.6938], ["O", 0.2785, 0.7919, 0.7301], ["Ge", 0.1489, 0.1636, 0.6559], ["Hf", 0.6702, 0.7881, 0.7076], ["O", 0.8226, 0.3532, 0.8215], ["Ge", 0.8191, 0.0164, 0.8918], ["O", 0.1541, 0.3086, 0.9641], ["O", 0.5172, 0.6824, 0.9046], ["O", 0.9847, 0.774, 0.8291], ["O", 0.3482, 0.6911, 0.7728], ["O", 0.3063, 0.9585, 0.7881], ["Hf", 0.2829, 0.9549, 0.7004], ["O", 0.5733, 0.4089, 0.6863], ["O", 0.0121, 0.5136, 0.6318], ["O", 0.6714, 0.9836, 0.6798], ["O", 0.8234, 0.1758, 0.9649], ["O", 0.0163, 0.011, 0.632], ["O", 0.605, 0.6248, 0.7345], ["O", 0.5105, 0.1727, 0.9148], ["Hf", 0.5652, 0.2806, 0.7223], ["O", 0.7338, 0.3402, 0.7485], ["O", 0.2896, 0.9541, 0.8566], ["O", 0.5659, 0.4712, 0.9033], ["O", 0.0436, 0.4839, 0.7425], ["O", 0.9178, 0.2243, 0.7886], ["Ge", 0.9793, 0.8387, 0.6631], ["O", 0.1694, 0.0142, 0.9127], ["Ge", 0.5212, 0.8674, 0.6555], ["Hf", 0.3668, 0.4852, 0.8898], ["Hf", 0.481, 0.92, 0.7564], ["O", 0.8498, 0.8328, 0.6871], ["O", 0.8247, 0.5554, 0.8699], ["O", 0.8671, 0.7082, 0.6353], ["Ge", 0.2267, 0.6188, 0.7428], ["O", 0.001, 0.5075, 0.965], ["O", 0.6255, 0.8947, 0.7371], ["O", 0.8257, 0.8582, 0.8939], ["Hf", 0.1547, 0.669, 0.6573], ["Hf", 0.4321, 0.491, 0.7562], ["O", 0.3259, 0.1755, 0.9637], ["O", 0.0526, 0.2051, 0.7384], ["O", 0.0008, 0.9981, 0.9649], ["Hf", 0.7489, 0.142, 0.8234], ["O", 0.478, 0.5628, 0.7982], ["Ge", 0.5039, 0.2866, 0.657], ["Ge", 0.1749, 0.6501, 0.8968], ["O", 0.8348, 0.5638, 0.7936], ["O", 0.3287, 0.8194, 0.9087], ["Hf", 0.4989, 0.7955, 0.9362], ["O", 0.3577, 0.8365, 0.6744], ["Ge", 0.072, 0.2191, 0.7755], ["Hf", 0.1142, 0.1478, 0.9355], ["O", 0.5036, 0.6998, 0.6794], ["O", 0.3292, 0.656, 0.6317], ["Hf", 0.3273, 0.0047, 0.8978], ["Hf", 0.3539, 0.5085, 0.6616], ["Ge", 0.1715, 0.9845, 0.7699], ["O", 0.258, 0.3124, 0.6823], ["Hf", 0.2683, 0.5496, 0.8142], ["O", 0.8086, 0.0606, 0.8552], ["Ge", 0.8256, 0.146, 0.6689], ["O", 0.2168, 0.5206, 0.907], ["O", 0.5085, 0.9935, 0.6315], ["O", 0.5701, 0.1011, 0.844], ["O", 0.6532, 0.8284, 0.9637], ["O", 0.1385, 0.6333, 0.8594], ["O", 0.852, 0.6622, 0.9629], ["O", 0.5894, 0.0099, 0.7936], ["O", 0.288, 0.4612, 0.8497], ["O", 0.3346, 0.1909, 0.6338], ["O", 0.9943, 0.1534, 0.6766], ["Ge", 0.5895, 0.7108, 0.8201], ["O", 0.6481, 0.3154, 0.9633], ["O", 0.6428, 0.318, 0.6328], ["O", 0.6075, 0.637, 0.8519], ["O", 0.178, 0.5159, 0.6793], ["O", 0.8296, 0.1763, 0.6321], ["O", 0.1273, 0.1011, 0.7897], ["O", 0.1605, 0.821, 0.9648], ["O", 0.1764, 0.3242, 0.6321], ["O", 0.2229, 0.3911, 0.7837], ["O", 0.45, 0.1426, 0.6825], ["O", 0.3037, 0.3075, 0.914], ["O", 0.2104, 0.0194, 0.7336], ["O", 0.6633, 0.0011, 0.9118], ["Hf", 0.4827, 0.3362, 0.9376], ["Hf", 0.9496, 0.5738, 0.8375], ["O", 0.638, 0.8309, 0.6323], ["O", 0.1477, 0.0107, 0.6745], ["O", 0.1664, 0.8275, 0.6305], ["O", 0.4853, 0.4857, 0.6329], ["O", 0.0695, 0.757, 0.684], ["Hf", 0.8918, 0.4176, 0.7769], ["Ge", 0.011, 0.6652, 0.9508], ["Ge", 0.8878, 0.7503, 0.7974], ["O", 0.5072, 0.4911, 0.9643], ["O", 0.9972, 0.8288, 0.7673], ["O", 0.345, 0.6774, 0.9641], ["O", 0.7561, 0.8073, 0.8017], ["O", 0.027, 0.6541, 0.9134], ["Hf", 0.7229, 0.6492, 0.8857], ["O", 0.5124, 0.9935, 0.9632], ["O", 0.443, 0.3201, 0.7478], ["O", 0.0846, 0.5479, 0.8039], ["Hf", 0.6652, 0.1523, 0.9402], ["Hf", 0.4063, 0.9417, 0.8257], ["Hf", 0.077, 0.3333, 0.7057], ["O", 0.4791, 0.066, 0.7305], ["O", 0.9686, 0.1537, 0.9089], ["O", 0.2902, 0.5049, 0.7276], ["O", 0.4525, 0.7636, 0.8275]]}, "definitions": "The barrier for holes is the channel's valence edge less the insulator's, and that for electrons is the insulator's conduction edge less the channel's. By our own rule, the glass's valence edge passes over one filled level for every 20 anions, which in oxides usually puts it 0.2 to 0.7 eV under the highest, and with nitrogen can put it further. Its conduction edge passes over up to as many empty levels that are spread over fewer than ten atoms.", "run_times": ["r²SCAN and HSE06 on the channel's crystal (8 atoms): 8 s on 16 vCPUs (Intel Xeon).", "melt, quench and vibrations of the glass with PET-MAD, 6 runs (105 atoms): 2,201 to 2,334 s each on 4 vCPUs (AMD EPYC).", "r²SCAN relaxation of the glass in the DFT code, 6 runs (105 atoms): 218 to 777 s each on 16 vCPUs (AMD EPYC, Intel Xeon).", "levels of the glass in the DFT code, once with HSE06 and twice with dielectric-dependent PBE0, 6 runs (105 atoms): 454 to 1,635 s each on 16 vCPUs (AMD EPYC, Intel Xeon).", "melt and quench of the insulator on the channel with PET-MAD, 10 runs (279 atoms): 1,330 to 20,921 s each on 16 vCPUs (AMD EPYC).", "r²SCAN relaxation of the stack in the DFT code, 10 runs (375 atoms): 250 to 1,006 s each on 16 vCPUs (AMD EPYC, Intel Xeon)."]}